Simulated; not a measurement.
{"material": "amorphous SiO₂/largely crystalline HfO₂ with an oxide layer of 50% La and 50% Tm", "family": "dipole layers between amorphous silica and largely crystalline hafnia", "design": {"dopant": "La", "codopant": "Tm", "share": 50}, "added_cations_1e14_per_cm2": {"La": 3.63, "Tm": 3.63}, "method": "Learned potentials made this structure. NEP89 quenched the two films, and PET-MAD relaxed them, and then, with every mass set to 25 u, melted the middle of the stack at 5000 K, held it at 3200 K for 4.5 ps, cooled it to 1400 K in 9 ps and then to 100 K, and relaxed it. r²SCAN in our DFT code at 500 eV (PAW, Γ point, dipole correction) then relaxed it for up to 12 steps, towards 0.12 eV/Å. Atoms tagged 0 stayed where the potentials put them, and those tagged 2 moved as one body. The undoped stacks' and crystalline oxides' values were calculated beforehand in our DFT code, with the same PAW files. A threshold shift is the vacuum step of a blank, which is the same stack with a layer of HfO₂, less this stack's. The learned potential is poor for open 4f shells, so it melted Lu in place of Tm, and only the DFT relaxation tells the two apart. There Tm is trivalent, with its 4f electrons held in the core, so their levels are left out of the gap.", "check_against_measurements": "This method missed its check: for six elements, differences between mean shifts were 0.32 V off, where 0.25 was allowed and predicting no change gives 0.44. That supports a large change's direction, and not its size. The other quantities are unchecked. No measured shift was compared for Tm.", "limits": "There is no silicon channel, gate metal or fixed charge, and the layer was put at the interface by hand. The potentials have no explicit long-range electrostatics. PET-MAD's energies favour large dipoles more than r²SCAN's do, so it probably exaggerates differences between layers. The slab's free faces can set its gap. The melt's height is fixed by an assumed volume for each oxide, which the added thickness mostly repeats.", "note": "This is one small glass. Its step scatters from glass to glass by 0.6 to 1.2 V, depending on the layer, so only the mean of many is a prediction. A state's shares are as our DFT code divides it among the atoms, and another division would give other shares.", "caution": "Some of these results are doubtful; see the notes after them.", "zero_of_the_shifts": "The blank only adds HfO₂ to HfO₂, which should shift nothing, yet its vacuum step lies 0.26 ± 0.05 V from that of the stack with no layer, for an unknown cause. So the zero of these shifts is unsure by about that much, and those from the blank were mostly more negative than the measured ones.", "threshold_shift_of_all_cells_V": {"mean": -0.441, "standard_error": 0.075, "cells": 128, "mean_from_the_stack_with_no_layer": -0.177}, "r2SCAN": {"vacuum_step_hafnia_less_silica_eV": -1.405, "slab_gap_eV": 4.21, "highest_filled_state_shares": {"O": 0.95, "Si": 0.0, "Hf": 0.05, "La": 0.0, "Tm": 0.0}, "lowest_empty_state_shares": {"O": 0.42, "Si": 0.0, "Hf": 0.34, "La": 0.23, "Tm": 0.01}, "threshold_shift_V": 0.351, "largest_force_left_eV_per_angstrom": 0.115, "dopants": {"La": {"effective_coordination_number": 4.95, "oxygen_bond_angstrom": 2.43, "share_of_its_oxygens_on_Si": 0.24, "share_of_its_oxygens_on_Hf": 0.81}, "Tm": {"effective_coordination_number": 5.54, "oxygen_bond_angstrom": 2.235, "share_of_its_oxygens_on_Si": 0.36, "share_of_its_oxygens_on_Hf": 0.77}}, "Si_O_Si_bridges": 43, "oxygens_on_one_Si": 10, "O_O_bonds": 0}, "structure_from_the_learned_potentials": {"cell_angstrom": [10.5, 10.5, 29.0], "elements": "O Si O O O Si Si Si Si O O Si O O Si O O Si O O O Si O O O O O Si Si Si O O O O O Si O Si O Si O O O Si Si O O O Si Si O O Si O Si O O O O O O Si O O Si O O O O O O Si Hf O O Hf O Hf O Hf O O Hf O Hf O O O O O Hf Hf Hf O O Hf O O O Hf O Hf O Hf O O O O Hf Hf Hf Hf O Hf O O O Hf O O O O O Hf O Hf O O O O Hf O O O O Hf O O O O O Hf O O O La La O O O La Tm O O La O O O O O O Tm Tm Tm", "tags": "00010110100001111010110111100011010001011100000110011110100001100101011122221121112222111111222122112222111122111222211221212211111221112122221111111111111111111111", "positions_angstrom": [[9.705, 2.914, 5.21], [5.353, 4.503, 6.621], [2.316, 9.972, 5.734], [5.973, 3.782, 10.601], [0.91, 6.389, 7.55], [9.394, 4.819, 13.639], [1.798, 8.497, 10.8], [0.956, 6.766, 5.951], [3.795, 9.1, 14.504], [6.154, 0.969, 7.816], [7.594, 1.298, 5.648], [10.492, 2.656, 8.36], [0.578, 3.699, 7.265], [7.634, 8.795, 9.891], [4.796, 2.671, 10.88], [1.441, 7.44, 9.679], [1.613, 10.023, 10.341], [9.18, 1.547, 5.986], [3.352, 8.4, 11.203], [6.654, 5.392, 6.241], [1.05, 4.362, 11.745], [9.756, 7.439, 11.901], [1.204, 1.643, 8.738], [8.098, 4.678, 14.644], [9.135, 3.931, 12.291], [5.195, 10.032, 9.95], [9.501, 6.402, 13.135], [7.882, 5.614, 7.247], [3.874, 9.891, 6.271], [2.011, 6.292, 8.736], [2.694, 9.506, 15.665], [6.562, 6.263, 9.956], [5.508, 2.968, 6.104], [3.259, 5.868, 11.995], [10.183, 0.298, 5.637], [0.75, 9.684, 6.2], [4.953, 0.424, 5.568], [7.835, 7.239, 9.556], [9.308, 1.839, 7.585], [2.513, 4.672, 11.183], [9.675, 10.499, 9.852], [3.444, 3.393, 11.41], [0.666, 5.363, 5.128], [6.073, 1.426, 6.25], [3.725, 6.947, 6.433], [9.153, 5.271, 6.402], [5.13, 4.514, 8.242], [2.335, 4.975, 9.591], [10.37, 3.22, 11.473], [10.303, 4.247, 5.943], [4.221, 5.457, 5.976], [10.05, 3.207, 9.847], [0.667, 0.122, 9.163], [5.394, 7.554, 12.521], [6.315, 4.752, 9.357], [3.804, 10.355, 7.835], [0.289, 1.85, 12.21], [2.442, 7.147, 5.497], [4.506, 8.368, 6.196], [0.769, 9.697, 7.833], [0.193, 8.203, 5.734], [3.815, 7.347, 12.341], [0.824, 7.939, 11.988], [7.91, 7.113, 7.897], [4.909, 0.551, 8.785], [5.131, 8.478, 15.158], [7.689, 4.542, 8.468], [4.417, 1.933, 9.507], [3.37, 6.848, 8.03], [9.061, 8.902, 12.051], [9.151, 6.81, 10.491], [8.503, 9.865, 10.811], [0.956, 6.728, 23.434], [0.948, 2.725, 21.866], [0.956, 5.251, 22.05], [4.454, 1.474, 23.446], [8.06, 6.693, 18.943], [0.934, 8.731, 19.473], [2.706, 5.577, 23.866], [0.81, 3.0, 19.44], [4.74, 9.958, 17.739], [2.218, 2.805, 17.979], [6.204, 4.137, 22.34], [6.206, 0.325, 23.872], [0.953, 1.47, 23.445], [7.952, 0.004, 22.051], [0.144, 4.117, 17.793], [9.711, 4.175, 20.17], [2.661, 3.99, 20.235], [0.179, 6.224, 16.506], [4.561, 1.993, 14.15], [4.476, 10.012, 19.708], [7.955, 6.726, 23.436], [4.451, 7.974, 21.858], [0.954, 0.006, 22.044], [6.322, 0.892, 17.201], [2.703, 2.767, 23.82], [7.95, 2.727, 21.86], [10.148, 8.202, 17.957], [7.939, 8.636, 19.45], [6.207, 8.017, 23.814], [7.954, 1.475, 23.444], [4.455, 0.002, 22.057], [2.704, 4.135, 22.344], [0.893, 6.588, 19.545], [0.079, 1.666, 16.043], [5.282, 7.277, 18.966], [4.712, 3.955, 14.403], [6.204, 9.388, 22.342], [9.703, 9.391, 22.33], [1.191, 7.955, 16.414], [9.765, 0.19, 17.217], [6.313, 9.467, 20.267], [4.455, 6.721, 23.441], [2.698, 8.02, 23.811], [9.697, 2.771, 23.822], [7.95, 7.976, 21.851], [9.946, 5.966, 18.395], [5.998, 6.181, 16.558], [9.705, 5.582, 23.864], [4.454, 5.25, 22.051], [5.826, 1.079, 15.279], [9.705, 8.022, 23.801], [4.419, 2.982, 19.316], [4.451, 2.723, 21.861], [2.703, 9.388, 22.336], [3.491, 1.168, 19.569], [9.686, 1.765, 19.092], [7.896, 4.16, 18.003], [6.211, 4.099, 20.111], [6.321, 5.559, 18.398], [9.706, 0.327, 23.862], [6.205, 5.575, 23.864], [2.803, 6.552, 16.038], [2.403, 8.063, 18.04], [7.997, 2.845, 19.618], [2.7, 0.325, 23.865], [10.468, 9.536, 15.669], [7.954, 5.254, 22.048], [0.957, 7.976, 21.847], [6.201, 2.768, 23.815], [9.702, 4.139, 22.345], [7.825, 9.813, 17.854], [2.819, 9.067, 20.273], [4.742, 2.208, 17.433], [2.046, 4.401, 16.036], [0.923, 0.714, 14.098], [6.417, 1.625, 19.228], [1.064, 10.449, 18.233], [7.484, 0.32, 11.541], [5.988, 5.795, 14.327], [5.613, 9.935, 11.88], [5.162, 1.723, 12.149], [4.01, 10.353, 13.492], [3.296, 6.381, 19.898], [9.628, 9.338, 20.225], [0.072, 4.174, 14.581], [3.057, 7.872, 13.688], [8.155, 1.603, 16.806], [4.383, 4.841, 18.414], [2.762, 1.892, 15.098], [4.408, 7.74, 16.984], [9.164, 3.397, 16.25], [2.871, 0.948, 17.209]]}, "structure_after_r2SCAN": {"cell_angstrom": [10.5, 10.5, 29.0], "elements": "O Si O O O Si Si Si Si O O Si O O Si O O Si O O O Si O O O O O Si Si Si O O O O O Si O Si O Si O O O Si Si O O O Si Si O O Si O Si O O O O O O Si O O Si O O O O O O Si Hf O O Hf O Hf O Hf O O Hf O Hf O O O O O Hf Hf Hf O O Hf O O O Hf O Hf O Hf O O O O Hf Hf Hf Hf O Hf O O O Hf O O O O O Hf O Hf O O O O Hf O O O O Hf O O O O O Hf O O O La La O O O La Tm O O La O O O O O O Tm Tm Tm", "tags": "00010110100001111010110111100011010001011100000110011110100001100101011122221121112222111111222122112222111122111222211221212211111221112122221111111111111111111111", "positions_angstrom": [[9.705, 2.914, 5.21], [5.353, 4.503, 6.621], [2.316, 9.972, 5.734], [5.956, 3.815, 10.588], [0.91, 6.389, 7.55], [9.411, 4.967, 13.563], [1.834, 8.523, 10.753], [0.956, 6.766, 5.951], [3.603, 9.226, 14.311], [6.154, 0.969, 7.816], [7.594, 1.298, 5.648], [10.492, 2.656, 8.36], [0.578, 3.699, 7.265], [7.632, 8.844, 9.85], [4.789, 2.693, 10.831], [1.432, 7.418, 9.692], [1.662, 10.045, 10.294], [9.18, 1.547, 5.986], [3.405, 8.391, 11.076], [6.654, 5.392, 6.241], [1.06, 4.421, 11.698], [9.768, 7.544, 11.844], [1.204, 1.643, 8.738], [8.089, 4.822, 14.532], [9.138, 4.075, 12.222], [5.227, 10.067, 9.969], [9.522, 6.541, 13.094], [7.882, 5.614, 7.247], [3.874, 9.891, 6.271], [2.011, 6.292, 8.736], [2.475, 9.571, 15.46], [6.569, 6.291, 9.943], [5.508, 2.968, 6.104], [3.308, 5.874, 11.887], [10.183, 0.298, 5.637], [0.75, 9.684, 6.2], [4.953, 0.424, 5.568], [7.833, 7.281, 9.538], [9.308, 1.839, 7.585], [2.526, 4.676, 11.126], [9.694, 10.528, 9.829], [3.425, 3.377, 11.394], [0.666, 5.363, 5.128], [6.073, 1.426, 6.25], [3.725, 6.947, 6.433], [9.153, 5.271, 6.402], [5.13, 4.514, 8.242], [2.348, 4.947, 9.535], [10.349, 3.32, 11.418], [10.303, 4.247, 5.943], [4.221, 5.457, 5.976], [10.037, 3.276, 9.802], [0.681, 0.131, 9.15], [5.422, 7.53, 12.475], [6.317, 4.78, 9.346], [3.804, 10.355, 7.835], [0.221, 1.933, 12.123], [2.442, 7.147, 5.497], [4.506, 8.368, 6.196], [0.769, 9.697, 7.833], [0.193, 8.203, 5.734], [3.85, 7.356, 12.23], [0.827, 8.051, 11.947], [7.91, 7.113, 7.897], [4.909, 0.551, 8.785], [4.961, 8.697, 14.993], [7.689, 4.542, 8.468], [4.402, 1.946, 9.47], [3.37, 6.848, 8.03], [9.032, 8.978, 12.014], [9.161, 6.879, 10.459], [8.493, 9.926, 10.758], [0.875, 7.077, 23.291], [0.866, 3.074, 21.723], [0.874, 5.6, 21.907], [4.372, 1.823, 23.303], [7.811, 7.05, 18.905], [0.799, 9.041, 19.367], [2.624, 5.926, 23.723], [0.743, 3.27, 19.304], [4.626, 10.135, 17.495], [2.221, 2.928, 17.948], [6.122, 4.486, 22.197], [6.124, 0.674, 23.73], [0.871, 1.819, 23.303], [7.87, 0.353, 21.909], [0.22, 4.444, 17.724], [9.625, 4.507, 20.041], [2.538, 4.252, 20.098], [-0.396, 6.514, 16.451], [4.453, 2.116, 14.026], [4.425, 9.958, 19.465], [7.873, 7.075, 23.294], [4.369, 8.323, 21.716], [0.872, 0.355, 21.902], [6.249, 1.167, 17.022], [2.621, 3.116, 23.677], [7.868, 3.076, 21.717], [9.878, 8.554, 17.935], [7.938, 8.998, 19.288], [6.125, 8.366, 23.671], [7.872, 1.824, 23.301], [4.374, 0.351, 21.914], [2.622, 4.484, 22.201], [0.676, 6.907, 19.418], [0.043, 1.949, 15.99], [4.948, 7.632, 18.81], [4.574, 4.082, 14.355], [6.122, 9.738, 22.199], [9.622, 9.74, 22.187], [0.826, 8.099, 16.321], [9.638, 0.55, 17.142], [6.273, 9.778, 20.1], [4.373, 7.07, 23.298], [2.616, 8.368, 23.668], [9.615, 3.12, 23.679], [7.868, 8.326, 21.708], [9.66, 6.17, 18.364], [5.785, 6.416, 16.457], [9.624, 5.931, 23.721], [4.372, 5.599, 21.908], [5.759, 1.218, 15.08], [9.623, 8.371, 23.658], [4.314, 3.143, 19.103], [4.369, 3.072, 21.718], [2.621, 9.737, 22.193], [3.605, 1.241, 19.366], [9.533, 2.137, 18.893], [7.903, 4.626, 17.915], [6.126, 4.472, 19.967], [6.131, 5.913, 18.33], [9.624, 0.676, 23.719], [6.123, 5.924, 23.722], [2.42, 6.686, 15.977], [2.146, 8.374, 17.855], [7.887, 3.239, 19.504], [2.618, 0.674, 23.722], [10.285, 9.794, 15.619], [7.872, 5.603, 21.906], [0.875, 8.325, 21.705], [6.12, 3.117, 23.672], [9.621, 4.488, 22.202], [7.698, 10.192, 17.713], [2.674, 9.288, 20.139], [4.616, 2.427, 17.197], [2.176, 4.416, 15.941], [0.795, 0.858, 14.044], [6.347, 2.072, 18.975], [0.923, 10.78, 18.17], [7.5, 0.413, 11.478], [5.982, 5.882, 14.261], [5.638, 10.032, 11.91], [5.198, 1.77, 12.098], [3.795, 10.497, 13.327], [3.006, 6.585, 19.728], [9.546, 9.776, 20.117], [0.097, 4.384, 14.517], [3.026, 7.905, 13.523], [8.035, 1.964, 16.593], [4.228, 5.076, 18.257], [2.687, 2.003, 15.019], [4.106, 7.934, 16.757], [9.187, 3.733, 16.204], [2.78, 1.022, 17.114]]}, "notes_on_the_results": {"known_limit": "Where our DFT code holds a lanthanide's 4f shell in the core, it uses pslibrary's PAW files with an added f projector. That projector was set by agreement with VASP, so a repeat in VASP isn't wholly independent. "}, "run_times": ["melt and quench of 2 cells with the learned potential PET-MAD, 64 runs (164 atoms): 2,121 to 5,505 s each on 4 vCPUs (AMD EPYC, Intel Xeon).", "r²SCAN relaxation in our DFT code, 128 runs (164 atoms): 119 to 1,366 s each on 16 vCPUs (AMD EPYC, Intel Xeon).", "HSE06 single point in our DFT code, 4 runs (164 atoms): 464 to 1,400 s each on 16 vCPUs (AMD EPYC, Intel Xeon)."]}